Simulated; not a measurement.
{"property": "capture of carriers at a defect's level", "host": "wurtzite AlN", "formula": "AlN", "space_group": "P6_3mc", "defect": "Sr on a site of Al", "symbol": "Sr_Al", "level": "(+2/+1)", "series": ["Capture at the levels of Sr_Al in wurtzite AlN", "Capture at the (+2/+1) level of Sr_Al in wurtzite AlN, alone and with a neighbouring defect", "Capture at the (+2/+1) level of defects on a site of Al in wurtzite AlN", "Capture at the (+2/+1) level of Sr on a cation's site, in several hosts"], "method": "Every value is calculated by DFT, and not measured, in our plane-wave PAW DFT code. Each is under its method's name: the screened hybrid HSE06; DD-r²SCAN, which is r²SCAN with a share of 1/ε∞ = 0.236 of unscreened exact exchange; the middle-range hybrid HISS; or plain r²SCAN, whose gap is too narrow. The cell has 160 sites, on r²SCAN's lattice, with one mean-value k-point and smooth cutoffs centred on 480 eV (HSE06 and HISS) and 510 eV (DD-r²SCAN and r²SCAN). Each charge's start came from a search of many sites, shapes and spins in r²SCAN and HSE06. HSE06 relaxed those starts. To find two states that a downhill path joins, one charge's structure is then given the other charge and relaxed. Each method relaxed both states at those spins, and followed each along the line through the minima, with closed shells kept unpolarised. Lower electronic states were searched for at both minima's structures, and not at the other points. The points take a looser SCF tolerance than the default, which moved a test's energy by under 0.2 meV. Where the carrier leaves its orbital on the defect, the difference of the two curves is extended as a straight line. Levels have Kumagai and Oba's correction (Phys. Rev. B 89, 195205), and count from that method's own band edges. The ions beyond the cell are added, as a second vibration that a point charge displaces, to the relaxation energies, Huang–Rhys factors, light, barriers and cross-sections. Cross-sections follow Alkauskas, Yan and Van de Walle (Phys. Rev. B 90, 075202), on each method's anharmonic curves. All take HSE06's electron–phonon coupling with the bands within 26 meV of the edge, uncorrected for the cell's charge, and a point charge's Sommerfeld factor at HSE06's harmonic mean mass. That analysis is by our own code. There is no spin–orbit coupling, dispersion term, vibrational entropy or narrowing of the gap by vibrations.", "lab_check": {"result": "This kind missed most of the marks that were set before it was compared with measurements. Only its levels passed. The figures are HSE06's, mostly for Si, Ge and GaN, and no gate oxide or silicon nitride was checked.", "levels": "Passed in HSE06 and DD-r²SCAN, and missed in the other two. 55 of 57 were found, and missed by 0.13 eV on average (10% of the gap), and by up to 0.67. DD-r²SCAN's missed by 0.13, HISS's by 0.18 and r²SCAN's by 0.28. Differences within a host missed by 0.14 eV, which is 90% of their mean size, though those over 0.2 eV had the right sign in 93% of pairs. The only three in oxides (Ga₂O₃ and ZnO) were all about 0.4 eV too shallow (34 to 71% of their depth). HSE06's gaps of GaN and AlN are 8% too narrow, and the other hybrids' 5 to 16% too wide. Oxides' gaps may be further off.", "relaxation_energies": "Missed. 20 were too large by 0.17 eV on average (53% of the measured mean), as an offset and not a factor, and the other hybrids' were larger still. In GaN about 0.07 eV of that comes from how the measured ones are defined. Changes within a host were good to 28%, and those over 0.1 eV had the right sign in 96% of pairs. Ten phonon energies were 37% too low, largely as they leave out the ions beyond the cell.", "light": "Missed. All 16 energies were too low, by 0.45 eV on average (17%; DD-r²SCAN's missed by 12% and HISS's by 11%) and by up to 1.3 in ZnO, though changes over 0.2 eV within a host all had the right sign. Ten widths in GaN were within 11% on average, but their order was unreliable.", "cross_sections": "Missed badly. 30 of 44 got a value. The 16 that release under three times their relaxation energy were off by a median factor of 10, and by up to 10⁵. The other 14 were off by a median factor of about 6,000, and by up to 10¹⁰ or more, nearly all too low, as were all 7 at attractive centres.", "barriers": "Missed. The cross-sections' own had a value for only 11, which missed by 0.02 eV on average, or as much as their size. Of the 16 classical barriers on the curves, 8 were under 0.1 eV, and the rest were 0.12 to 2.3 eV. So a high barrier or a small cross-section here doesn't show that the real capture is slow."}, "known_error": "A random sample, of 69 levels of 25 defects, was repeated in HSE06 in a cell about twice as large, at one k-point. In gaps over 2 eV the levels moved by 0.3% of the gap on average, the relaxation energies by 1.5% of their mean and the barriers by 5% of theirs. In narrower gaps those were 1.3%, 7% and 27%, the last mostly in a few cases. Cross-sections typically moved under twofold, but at worst by over 10⁵ (in Ge). By the later, fuller set of those repeats, about one in nine distances between the minima, and one in seven Huang–Rhys factors, moved by 10% or more. Searching 26 crossings in all coordinates changed their barriers by about 20% of their mean, and lowered 5 by over 0.1 eV. In a small cell, VASP's HSE06 repeated 172 sums of the two relaxation energies to 0.3% of their mean in the wider gaps, and to 0.5% in the narrower. In one more it ended in another electronic state, and was 55% higher. A barrier that rests on an extended curve is rough. Searching 47 defects again, with three times the random moves, found a state that was over 0.1 eV lower at 5 of their 154 stable charges (3%), all in oxides.", "definitions": "Q is the mass-weighted distance along the straight line from the higher charge's minimum (x = 0) to the lower's (x = 1). A charge's relaxation energy is its energy at the other's structure above its own minimum. Its phonon energy is from the cell's curvature along Q about that minimum, and its Huang–Rhys factor counts the phonons in its relaxation. A barrier on the curves is the least classical energy at which the two states meet, with the carrier at its band's edge. Tunnelling or a crossing off the line can make a real activation energy far lower, and a repulsive centre's field adds to it. Marcus's is (released − λ)²/4λ, for the mean relaxation energy λ, where the two are within twofold. A capture is inverted if it releases more than the final charge's relaxation energy. Light's energies are vertical ones, between the level and that band's edge. They're given where they lie in the gap and both charges keep the carrier on the defect, and don't show that it glows. A width is at half height, for a Gaussian. It takes one vibration along the line for all those in the cell, and so is narrower than they would give wherever soft and stiff ones both take part. A cross-section is for direct capture by many phonons alone, into one final structure, and is the coefficient over √(3kT/m), with the density-of-states mass. It leaves out capture through excited or hydrogen-like states, other vibrations, Auger capture and light, so a real one can be far larger. The carrier is taken to be in its band, though many oxides trap holes by themselves. A host's atom between the sites, with an empty site beside it, has sometimes just swung aside by about 1 Å, with its bonds whole. A small v is a vacancy.", "notes_with_values_in_HSE06_unless_they_name_another_method": ["Some of these results are doubtful; see the notes after them."], "band_gap_eV": {"HSE06": 5.59, "DD-r²SCAN": 6.65, "HISS": 6.62, "r²SCAN": 4.91}, "level_above_valence_band_eV": {"HSE06": 0.24, "DD-r²SCAN": 0.78, "HISS": 0.68, "r²SCAN": -0.19}, "distance_between_the_minima_u½Å": {"HSE06": 1.91, "DD-r²SCAN": 1.9, "HISS": 1.89, "r²SCAN": 1.73}, "longest_move_of_an_atom_Å": {"HSE06": 0.16, "DD-r²SCAN": 0.16, "HISS": 0.15, "r²SCAN": 0.14}, "part_of_each_relaxation_energy_from_ions_beyond_the_cell_eV": 0.2, "states": [{"charge": 2, "net_spin_μB": 3, "structure_in_HSE06": "One Sr lies on a 4-fold site of Al, with 5 N at 2.26 to 2.94 Å.", "relaxation_energy_eV": {"HSE06": 0.69, "DD-r²SCAN": 0.84, "HISS": 0.9, "r²SCAN": 0.44}, "phonon_energy_meV": {"HSE06": 36, "DD-r²SCAN": 38, "HISS": 40, "r²SCAN": 31}, "Huang_Rhys_factor": {"HSE06": 16.0, "DD-r²SCAN": 18.0, "HISS": 19.0, "r²SCAN": 9.7}}, {"charge": 1, "net_spin_μB": 2, "structure_in_HSE06": "One Sr lies on a 4-fold site of Al, with 5 N at 2.27 to 3.00 Å.", "relaxation_energy_eV": {"HSE06": 0.62, "DD-r²SCAN": 0.83, "HISS": 0.9, "r²SCAN": 0.4}, "phonon_energy_meV": {"HSE06": 38, "DD-r²SCAN": 40, "HISS": 42, "r²SCAN": 32}, "Huang_Rhys_factor": {"HSE06": 13.0, "DD-r²SCAN": 17.0, "HISS": 18.0, "r²SCAN": 8.1}}], "electron_capture": {"reaction": "Sr_Al(+2) + e⁻ → Sr_Al(+1)", "centre": "attractive", "energy_released_eV": {"HSE06": 5.35, "DD-r²SCAN": 5.87, "HISS": 5.93, "r²SCAN": 5.1}, "barrier_rests_on_an_extended_curve_in": "DD-r²SCAN and HISS", "barrier_on_the_curves_eV": {"HSE06": "not found, as the level stops moving", "DD-r²SCAN": "over 2.5", "HISS": "over 2.5", "r²SCAN": "not found, as the level stops moving"}, "Marcus's_barrier_eV": {"HSE06": "over 2.5", "DD-r²SCAN": "over 2.5", "HISS": "over 2.5", "r²SCAN": "over 2.5"}, "emitted_light_eV": {"HSE06": 4.73, "DD-r²SCAN": 5.03, "HISS": 5.03, "r²SCAN": 4.7}, "its_width_at_0_K_eV": {"HSE06": 0.37, "DD-r²SCAN": 0.47, "HISS": 0.52, "r²SCAN": 0.37}, "doubts_on_the_cross_section": "An attractive centre often captures much faster through its hydrogen-like states.", "direct_multiphonon_cross_section_at_300_K_cm²": {"DD-r²SCAN": "under 1e-24", "HISS": "under 1e-24"}, "in_HSE06": {"coupling_eV_per_u½Å": 0.0018, "coupling_taken_at": "Sr_Al(+2)", "Sommerfeld_factor_at_300_K": 22.0}}, "hole_capture": {"reaction": "Sr_Al(+1) + h⁺ → Sr_Al(+2)", "centre": "repulsive", "energy_released_eV": {"HSE06": 0.24, "DD-r²SCAN": 0.78, "HISS": 0.68, "r²SCAN": -0.19}, "barrier_on_the_curves_eV": {"HSE06": 0.09, "DD-r²SCAN": 0.0, "HISS": 0.01}, "Marcus's_barrier_eV": {"HSE06": 0.07, "DD-r²SCAN": 0.0, "HISS": 0.01, "r²SCAN": 0.22}, "absorbed_light_that_frees_the_carrier_eV": {"HSE06": 0.86, "DD-r²SCAN": 1.62, "HISS": 1.59, "r²SCAN": 0.21}, "direct_multiphonon_cross_section_at_300_K_cm²": {"HSE06": 7.1e-20, "DD-r²SCAN": 1.6e-18, "HISS": 9.8e-19, "r²SCAN": 3.3e-23}, "its_range_among_the_hybrids_in_decades": 1.4, "in_HSE06": {"coupling_eV_per_u½Å": 0.012, "coupling_taken_at": "Sr_Al(+2)", "Sommerfeld_factor_at_300_K": 0.0011, "coefficient_at_300_K_cm³_per_s": 6.6e-13, "cross_section_cm²": {"150 K": 4e-21, "450 K": 2.9e-19}, "its_activation_energy_near_300_K_eV": 0.1}}, "agreement_between_methods": {"the_level_lies": {"in the gap's lower half": "HSE06, DD-r²SCAN and HISS", "outside the gap": "r²SCAN"}, "the_lower_barrier_on_the_curves_is": {"the hole's": "DD-r²SCAN and HISS"}, "the_electron's_capture_is": {"inverted": "HSE06, DD-r²SCAN, HISS and r²SCAN"}, "the_hole's_capture_is": {"not inverted": "HSE06, DD-r²SCAN, HISS and r²SCAN"}, "range_of_λ_among_the_hybrids_as_percent_of_its_mean": 30}, "atoms_in_HSE06": {"orbital_that_takes_the_carrier": "By Löwdin's projections at x = 0.5 and one k-point, which can make like atoms differ, it has 60% on N3 (mostly p), 6% on Sr1 (mostly d) and 6% on N7 (mostly p), and 5% on the half of the atoms that is furthest from the defect.", "bonds_and_near_distances_that_change_most_Å_from_+2_to_+1": ["Al2–N3 1.941 → 1.843", "Al3–N3 1.905 → 1.825", "Al1–N3 1.906 → 1.827", "N5–Sr1 2.939 → 2.997", "N5–Al2 1.898 → 1.936", "Al1–N6 1.876 → 1.914"], "columns": "atom | place at x = 0, in Å from the defect's middle | move to x = 1, in Å | moments at x = 0 and 1, in μB | Bader charges likewise", "nearest_atoms": ["Sr1 | 0.00 0.00 0.00 | -0.01 0.13 0.04 | 0.23 0.15 | 1.47 1.44", "N1 | 1.88 1.10 -0.62 | 0.04 0.01 -0.02 | 0.02 0.02 | -2.36 -2.37", "N2 | -1.83 1.20 -0.70 | -0.04 0.02 -0.02 | 0.65 0.65 | -1.78 -1.79", "N3 | 0.12 -2.18 -0.71 | 0.00 0.15 0.06 | 0.65 0.01 | -1.78 -2.37", "N4 | 0.11 0.07 2.35 | 0.00 -0.01 0.03 | 0.62 0.63 | -1.82 -1.82", "N5 | 0.10 0.07 -2.94 | 0.00 0.01 -0.02 | 0.02 0.01 | -2.46 -2.46", "Al1 | -1.53 -2.75 0.06 | 0.09 0.04 -0.04 | 0.02 0.00 | 2.48 2.48", "Al2 | 0.11 -1.80 -2.61 | 0.00 0.00 0.14 | 0.02 0.00 | 2.48 2.48", "Al3 | 1.77 -2.73 0.06 | -0.09 0.03 -0.04 | 0.02 0.00 | 2.48 2.48", "N6 | -2.97 -1.71 -0.55 | -0.01 -0.01 0.00 | 0.00 0.00 | -2.48 -2.48", "N7 | 1.69 -4.47 -0.56 | 0.01 -0.01 0.01 | 0.06 0.00 | -2.44 -2.48"]}, "curves_in_HSE06": {"columns": "x | Q in u½Å | the cell's energy in eV above its own minimum, of Sr_Al(+2) | of Sr_Al(+1). Brackets mark a point that the curve leaves out, as one charge's electrons are changing their state there or before it, and a dash one that wasn't obtained.", "points": ["-2.26 | -4.31 | 2.560 | (3.267)", "-1.62 | -3.10 | 1.384 | 2.005", "-1.05 | -1.99 | 0.592 | 1.153", "-0.50 | -0.96 | 0.139 | 0.645", "0.00 | 0.00 | 0.000 | 0.421", "0.25 | 0.48 | 0.035 | 0.297", "0.50 | 0.95 | 0.138 | 0.144", "0.75 | 1.43 | 0.305 | 0.037", "1.00 | 1.91 | (0.494) | 0.000", "1.49 | 2.83 | (0.741) | 0.151", "1.97 | 3.75 | – | 0.608", "2.46 | 4.68 | – | 1.405", "2.97 | 5.66 | – | 2.604"]}, "host_crystal": {"primitive_cell_Å": ["3.1071 0.0000 0.0000", "-1.5536 2.6908 0.0000", "0.0000 0.0000 4.9789"], "supercell_matrix": [[-4, 0, 0], [1, -2, 2], [2, 5, 0]], "nearest_image_Å": 12.4, "means_over_directions_in_r²SCAN": {"optical_permittivity": 4.24, "static_permittivity": 8.23, "mean_longitudinal_optical_phonon_meV": 113}, "masses_of_one_band_and_valley_in_HSE06": {"electron": {"density_of_states": 0.3, "harmonic_mean": 0.3}, "hole": {"density_of_states": 1.6, "harmonic_mean": 0.64}}}, "notes_on_the_results": {"notes_with_values_in_HSE06_unless_they_name_another_method": ["In the search for starts Sr_Al(+2) had another spin within 0.1 eV, so its spin is undecided.", "This Sr_Al(+1) lies 0.05 eV above the lowest that was found at that charge. The level between the two charges' lowest states is at 0.19 eV from the valence band's edge.", "In HSE06 and r²SCAN the level stops moving along the line before it reaches the conduction band. An excited state, which an extended curve may follow, or other motions could still take it there, so this doesn't show that electrons are captured slowly.", "In HSE06 and r²SCAN the carrier moves to other atoms on the way to the conduction band, and the curves follow it. Its first orbital might still reach the band.", "In HSE06 the carrier changes its orbital on the defect between the minima. The curves keep to one orbital, so barriers beyond that change are less sure.", "In r²SCAN the level lies outside the gap, so one of the two charges would give up its carrier to a band."]}, "run_times": ["HSE06 relaxation and search for lower electronic states in our DFT code, 3 runs (160 atoms): 20 to 29 s each on one H100.", "HSE06 in our DFT code: both charges' relaxations, the points of both curves, and the searches for lower electronic states (160 atoms): 151 s on one H100.", "HSE06 relaxation of the perfect supercell, and band edges in the primitive cell, in our DFT code (160 atoms): 16 s on one H200.", "HSE06 electron–phonon couplings with the band edges in our DFT code (160 atoms): 102 s on one H100.", "DD-r²SCAN in our DFT code: both charges' relaxations, the points of both curves, and the searches for lower electronic states (160 atoms): 198 s on one H100.", "DD-r²SCAN relaxation of the perfect supercell, and band edges in the primitive cell, in our DFT code (160 atoms): 17 s on one H200.", "HISS in our DFT code: both charges' relaxations, the points of both curves, and the searches for lower electronic states (160 atoms): 194 s on one H100.", "HISS relaxation of the perfect supercell, and band edges in the primitive cell, in our DFT code (160 atoms): 34 s on one H200.", "r²SCAN in our DFT code: both charges' relaxations, the points of both curves, and the searches for lower electronic states (160 atoms): 792 s on 32 vCPUs (AMD EPYC 9755).", "r²SCAN relaxation of the perfect supercell, and band edges in the primitive cell, in our DFT code (160 atoms): 12 s on one H200."]}